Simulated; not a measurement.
{"step": "CO2* → CO* + O*", "face": "Co(0001)", "about": "Part of a network of reactions for the thermal atomic layer deposition of Co on itself. The slab was cut from the crystal at rev-vdW-DF2's lattice (a = 2.478, c = 4.003 Å), and is 6.0 Å thick, with its lowest 50% of atoms held. It's a magnet in rev-vdW-DF2, with up to 1.7 μB on an atom, and the learned potentials that proposed its structures take no spin. In rev-vdW-DF2's tests of this slab with Cl, CO and an adatom, a finer k-mesh than the energies' moved an energy of adsorption by up to 0.02 eV (1.2%), a wider cell (where the site was the same) by 0.01 eV (0.7%), and more held layers by 0.02 eV (0.9%), where the percentages are of those energies' mean size. r²SCAN+rVV10 makes the clean slab a stronger magnet than rev-vdW-DF2 does (1.80 μB an atom against 1.67), and can stand apart on it: counted from CH₄ and H₂, it puts a C atom 0.67 eV higher, against at most 0.13 on the pure metals without spin.", "method": "Plane-wave PAW DFT in our DFT code. rev-vdW-DF2 made the structures and vibrations, from starts that learned potentials proposed, and r²SCAN+rVV10, optB88-vdW and RPBE are single points on those structures. optB88-vdW is close kin to rev-vdW-DF2, so their agreement shows little, and RPBE has no dispersion, so it binds large fragments too weakly. A star marks what is adsorbed. Each fragment is alone in its cell on a clean face, where a film that grows is crowded and rough. Energies are electronic, with no zero-point energy unless they say so. The slab is Co64, with its lowest 32 atoms held, in a cell of 0.85 nm² by 22.5 Å, with a dipole correction. Its k-mesh is 2×2 shifted for structures and 3×3 shifted for energies, which are extrapolated from a Gaussian smearing of 0.2 eV. Each energy had a search for lower electronic states. rev-vdW-DF2's also tested for a magnet, and the other methods have spin only where it found one. Wavenumbers are with the slab held still, so by the reduced mass the stretch of a bond to one of its atoms is too low, by up to about half where that atom is much the lighter. Reactants and products are each at their lowest found, and apart, from runs that aren't among those timed here. Free molecules and solids were relaxed in rev-vdW-DF2 too, in cells and meshes of their own, and each method has one cutoff for them and the slab. Atoms count as bonded within 1.22 times the sum of their covalent radii plus 0.1 Å, and hollows of different stacking aren't told apart.", "search": "The learned potential PET-MAD began 18 scans and 40 guesses with the bonds half made, and refined the lowest, which it also tried at 24 other places. Another learned potential climbed from 32 copies of the lowest tops. DFT tried 3 of the lowest paths, and a lower one may exist. Moves between sites and conformers are taken to be faster than the step. One calculator jumped between all these structures, which is the likely cause of any warning on its trajectory's energy.", "known_errors": ["Against 15 barriers of small molecules on Ru, Rh, Ir and NiAl, derived from measurements (three are those of functionals that match molecular beams, one of them RPBE), the mean absolute error was 0.41 eV (46% of the mean size) in rev-vdW-DF2, 0.50 (55%) in r²SCAN+rVV10, 0.35 (39%) in optB88-vdW and 0.16 (18%) in RPBE. On average rev-vdW-DF2 put the 7 from the gas 0.56 eV (77%) too low, the 5 splittings on the surface 0.29 eV (31%) too low and the 3 recombinations 0.28 eV (22%) too high. In rev-vdW-DF2, 29 differences between them of over 0.2 eV (0.87 on average) were 58% off, and 86% had the right sign. So rev-vdW-DF2 missed our pass mark (0.2 eV and 25%, with differences under 50% off and 85% right in sign). RPBE met it. Trends between faces are barely tested. No measured case had a halogen, a precursor or a large ligand, or was on Mo or a silicide.", "A random 162 steps were searched again on PET-MAD alone, about three times as hard and from another seed. In rev-vdW-DF2 its top was over 0.1 eV lower (about 14% of a typical barrier) in 24, and that much higher in 11. Only 10 of the lower ones were converged saddles that lead to the products, and those were at most 0.5 eV lower.", "As a test of the program alone, VASP made r²SCAN+rVV10 single points on the same structures for 1099 steps of smaller fragments without spin. Its barriers differed from our DFT code's by a mean 0.004 eV (0.6% of their mean size), and by at most 0.03."], "outcome": "The top is a saddle that was converged on DFT's forces, with a negative curvature along its mode. DFT relaxations from its two sides gave the structures before and after it. Those could stop at 0.05 eV/Å, so either may be a shelf and no true minimum.", "top_above_the_reactants_eV": {"rev-vdW-DF2": 0.23, "r²SCAN+rVV10": 0.09, "optB88-vdW": 0.27, "RPBE": 0.81, "range": "0.72 eV, 206% of their mean size (0.18 eV without RPBE)"}, "top_above_the_free_molecule_eV": {"rev-vdW-DF2": 0.07, "r²SCAN+rVV10": -0.14, "optB88-vdW": 0.06, "RPBE": 0.88, "range": "1.02 eV, 355% of their mean size (0.21 eV without RPBE)", "signs": "differ"}, "reaction_energy_eV": {"rev-vdW-DF2": -1.2, "r²SCAN+rVV10": -1.07, "optB88-vdW": -1.15, "RPBE": -0.49, "range": "0.71 eV, 73% of their mean size (0.13 eV without RPBE)", "signs": "agree"}, "rates": {"about": "By transition-state theory, at kT/h over the highest in free energy of the top and the two sides, with no tunnelling, diffusion or count of equivalent paths. Where two fragments meet, a constant is per site, and is to be multiplied by both coverages. The adsorbate's atoms vibrate harmonically on a rigid slab, with imaginary modes and those under 50 cm⁻¹ raised to that, which understates the entropy of what is loosely bound.", "°C": [200, 300, 400], "forward": {"rev-vdW-DF2_zero_point_change_to_the_top_eV": -0.07, "rev-vdW-DF2_prefactor_over_the_top_at_300_°C_per_s": "8.5e+10", "log10_rate_constant_per_s": {"rev-vdW-DF2": [9.3, 9.6, 9.8], "r²SCAN+rVV10": [10.8, 10.8, 10.8], "optB88-vdW": [8.9, 9.2, 9.5], "RPBE": [3.1, 4.5, 5.5], "range": [7.7, 6.3, 5.3], "range_without_RPBE": [1.9, 1.6, 1.3]}}, "backward": {"rev-vdW-DF2_zero_point_change_to_the_top_eV": 0.0, "rev-vdW-DF2_prefactor_over_the_top_at_300_°C_per_s": "1.1e+13", "log10_rate_constant_per_s": {"rev-vdW-DF2": [-2.2, 0.5, 2.4], "r²SCAN+rVV10": [0.7, 2.8, 4.4], "optB88-vdW": [-2.0, 0.6, 2.5], "RPBE": [-0.8, 1.6, 3.3], "range": [2.9, 2.3, 2.0], "range_without_RPBE": [2.9, 2.3, 2.0]}}, "from_the_gas": {"about": "Of an ideal gas that is trapped at every collision, and then either leaves or takes this step, on 15 sites a nm².", "collisions_per_site_and_s_at_10_Pa": [12000.0, 11000.0, 10000.0], "log10_chance_per_collision": {"rev-vdW-DF2": [-3.2, -3.0, -2.9], "r²SCAN+rVV10": [-1.0, -1.2, -1.3], "optB88-vdW": [-3.0, -2.9, -2.8], "RPBE": [-11.8, -10.1, -8.9], "range": [10.8, 8.9, 7.6], "range_without_RPBE": [2.2, 1.8, 1.6]}}}, "in_rev-vdW-DF2": {"apart": {"CO2*": "no bond to the slab", "CO*": "C to 3 Co", "O*": "O to 3 Co"}, "along_the_path": {"before": {"eV_against_the_top_on_the_structures_mesh": -0.15, "parting_O1–C2_Å": 1.35, "bonded": "O to 2 Co; C to 1 Co"}, "top": {"eV_against_the_top_on_the_structures_mesh": 0.0, "parting_O1–C2_Å": 1.59, "bonded": "O to 2 Co; C to 1 Co"}, "after": {"eV_against_the_top_on_the_structures_mesh": -1.38, "parting_O1–C2_Å": 3.02, "bonded": "O to 3 Co; C to 3 Co"}}, "at_the_top": {"bonds_to_the_slab_Å": {"O1–Co(s)": [1.93, 1.93], "C2–Co(s)": [1.84]}, "own_bonds_Å": {"O1–C2": 1.59, "C2–O3": 1.18}, "bader_charge_e": -0.87, "bader_charges_e": {"O1": -0.88, "C2": 1.11, "O3": -1.1}, "work_function_eV": {"clean": 5.21, "with_it": 5.76}, "d_band_centre_of_the_bonded_atoms_when_clean_eV": -1.39, "moment_of_the_cell_μB": {"clean": 106.89, "with_it": 106.46}, "largest_move_of_a_slab_atom_Å": 0.12, "wavenumbers_cm-1": "375i 44 97 248 298 372 410 627 1843", "structure_Å": "O1 0.00 0.00 1.43; C2 1.31 -0.76 1.89; O3 1.55 -0.89 3.04; Co(s) -1.04 -0.89 0.07; Co(s) 0.25 1.34 0.07; Co(s) 1.57 -0.91 0.08"}}, "notes": ["No barrier was sought between the gas and its adsorbed state."], "run_times": ["a search for a fragment's poses with the learned potential PET-MAD (67 atoms): 518 s on 16 vCPUs (AMD EPYC).", "a search for a step's saddles with the learned potential PET-MAD (67 atoms): 961 s on 16 vCPUs (AMD EPYC).", "rev-vdW-DF2 search for a saddle and its ends in our DFT code, with the learned potential PET-MAD choosing the steps, 2 runs (67 atoms): 1,102 to 1,748 s each on 16 vCPUs (AMD EPYC).", "rev-vdW-DF2 relaxation of a slab in our DFT code (64 atoms): 82 s on 16 vCPUs (Intel Xeon).", "rev-vdW-DF2 single point on a slab in our DFT code, with a search for lower electronic states, 3 runs (64 to 67 atoms): 138 to 294 s each on 16 vCPUs (AMD EPYC, Intel Xeon).", "r²SCAN+rVV10 single point on a slab in our DFT code, with a search for lower electronic states, 2 runs (64 to 67 atoms): 241 to 736 s each on 16 vCPUs (AMD EPYC, Intel Xeon).", "optB88-vdW single point on a slab in our DFT code, with a search for lower electronic states, 2 runs (64 to 67 atoms): 175 to 277 s each on 16 vCPUs (AMD EPYC, Intel Xeon).", "RPBE single point on a slab in our DFT code, with a search for lower electronic states, 2 runs (64 to 67 atoms): 124 to 147 s each on 16 vCPUs (AMD EPYC).", "searches for saddles and their ends with a learned potential, and not DFT (67 atoms): 19 s on one shared H100.", "rev-vdW-DF2 force constants of an adsorbate by finite differences in our DFT code (67 atoms): 365 s on 16 vCPUs (AMD EPYC)."]}